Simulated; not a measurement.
{"formula": "Sb2Se3", "space_group": "Pnma", "property": "a dopant's or impurity's charge states, levels and formation energy", "of": {"defect": "Te on Se's site", "site": ["Se", "4c", 0.3721, 0.25, 0.5542]}, "series": ["Guests on Se's site in Sb2Se3 (Pnma)", "Te on Se's site in different crystals"], "results": {"r²SCAN+rVV10": {"method": {"name": "r²SCAN+rVV10 supercell at one k-point, searched from several starting structures in PBEsol, corrected for its size, and set against HSE06's band edges, with the energies of the states that are stable or nearly so from a larger supercell of 120 atoms at four k-points", "program": "VASP 6.6.1 for the supercells and the alignment of the band edges, and our DFT code for the host's permittivities, gap in HSE06 and competing phases, with our own scripts for the search, the relaxations and the size correction", "known_error": "As it's run here, against 16 measured levels of s and p elements on a site (12 in Si or Ge), this method was 0.09 eV off on average, or 7% of the gap (34% at worst), where guessing mid-gap is 31% off. That passed our mark. It gave no value for 2 more. The tests of the method as it's run here weren't blind: the calculation, and our rules for which values count, were refined after results on those cases had been seen, though nothing was fitted to them. Formation energies were checked only for 8 interstitial 3d metals in Si, and were 0.43 eV (16%) from measured ones on average, and mostly too low.", "formation_energies": "They are VASP's, all shifted by under 0.01 eV, which is our DFT code's difference from it on single points at a charge of 0, each with its own elements. That is because VASP's PAW files here are lighter."}, "values": {"host_band_gap_in_HSE06_eV": 1.41, "stable_charges": [2, 0], "further_charges_may_be_stable": true, "transition_levels": [{"charges": "+2/0", "above_valence_band_eV": 0.25, "below_conduction_band_eV": 1.16}], "formation_energy_with_fermi_level_at_valence_band_top_eV": {"+2": -0.29, "0": 0.21}, "formation_energy_with_fermi_level_in_mid_gap_eV": 0.21, "growth_for_these_energies": {"favours_the_defect": "most", "chemical_potentials_from_elements_at_0_K_eV": {"Te": -0.25, "Se": -0.48}, "in_equilibrium_with": ["solid Sb₂Te₂Se from the Materials Project"]}}, "bader_charges": {"method": "Bader's partition of r²SCAN+rVV10's density in our DFT code, on VASP's structures and spins, in units of e. They are usually much smaller than formal charges.", "by_the_cell's_charge": {"+2": {"guest": 0.02, "atom_that_it_replaces": -0.68, "nearest_neighbours": [{"element": "Sb", "count": 2, "mean_charge": 0.95, "in_the_perfect_crystal": 1.01}, {"element": "Se", "count": 1, "mean_charge": -0.46, "in_the_perfect_crystal": -0.64}]}, "0": {"guest": -0.41, "atom_that_it_replaces": -0.68, "nearest_neighbours": [{"element": "Sb", "count": 5, "mean_charge": 0.96, "in_the_perfect_crystal": 1.01}, {"element": "Se", "count": 1, "mean_charge": -0.65, "in_the_perfect_crystal": -0.64}]}}}, "second_code": {"method": "Our DFT code repeated the stable states in r²SCAN+rVV10 as single points on VASP's structures and spins, with its own PAW files and its own energies of the elements. It then searched each for a lower electronic state, with the spin free and the atoms held. The structures, the band edges, any change in a larger supercell and any hydrogen-like estimate are taken from the first calculation, so those aren't checked.", "levels_above_valence_band": {"(+2/0)": {"VASP_eV": 0.25, "dft_eV": 0.26, "difference_as_percent_of_the_gap": 0.7}}, "formation_energy_from_the_elements_in_mid_gap": {"VASP_eV": 0.44, "dft_eV": 0.44, "difference_as_percent": -0.9}, "search_by_charge": {"+2": "It found no state more than 0.05 eV lower.", "0": "It found no state more than 0.05 eV lower."}}}, "HSE06": {"method": {"name": "HSE06 supercell at one k-point, with the atoms relaxed from where r²SCAN+rVV10 left them after a search in PBEsol, and corrected for its size, with r²SCAN+rVV10's changes of energy in a larger supercell of 120 atoms at four k-points", "program": "Our DFT code, after the semilocal runs in VASP 6.6.1, with our own scripts for the search, the relaxations and the size correction", "known_error": "As it's run here, against 18 measured levels of s and p elements on a site (13 in Si or Ge), this method was 0.08 eV off on average, or 9% of the gap (36% at worst), and mostly too high, where guessing mid-gap is 32% off. That passed our mark. The tests of the method as it's run here weren't blind: the calculation, and our rules for which values count, were refined after results on those cases had been seen, though nothing was fitted to them."}, "values": {"host_band_gap_eV": 1.44, "stable_charges": [2, 0], "further_charges_may_be_stable": true, "transition_levels": [{"charges": "+2/0", "above_valence_band_eV": 0.3, "below_conduction_band_eV": 1.14}]}}, "DD-RSH-CAM": {"method": {"name": "DD-RSH-CAM supercell at one k-point, with the atoms relaxed from where r²SCAN+rVV10 left them after a search in PBEsol, and corrected for its size, with r²SCAN+rVV10's changes of energy in a larger supercell of 120 atoms at four k-points", "program": "Our DFT code, after the semilocal runs in VASP 6.6.1, with our own scripts for the search, the relaxations and the size correction", "known_error": "As it's run here, against 16 measured levels of s and p elements on a site (13 in Si or Ge), this method was 0.10 eV off on average, or 10% of the gap (42% at worst), and mostly too high, where guessing mid-gap is 31% off. That passed our mark. It gave no value for 2 more. The tests of the method as it's run here weren't blind: the calculation, and our rules for which values count, were refined after results on those cases had been seen, though nothing was fitted to them."}, "values": {"host_band_gap_eV": 1.37, "stable_charges": [2, 0], "further_charges_may_be_stable": true, "transition_levels": [{"charges": "+2/0", "above_valence_band_eV": 0.26, "below_conduction_band_eV": 1.11}]}}}, "agreement": "The functionals r²SCAN+rVV10, HSE06 and DD-RSH-CAM agree that this defect can turn positive (a donor level), and that it is stable at a charge of +2 and 0. A level counts here however deep it is, and needn't dope the crystal. Further charges may be stable in each. The one level that can be compared is (+2/0): r²SCAN+rVV10, HSE06 and DD-RSH-CAM put it 18%, 21% and 19% of the way up their gaps, and differ by 3% of the gap. These results aren't independent: the hybrids start from r²SCAN+rVV10's structures and spins, or from each other's, and try no other charge, and r²SCAN+rVV10 takes HSE06's band edges.", "formation_energy_from_the_elements_in_mid_gap": {"about": "The guest comes from its element at 0 K, and any atom that it replaces returns to its own, so no compound limits their chemical potentials. The Fermi level is in the middle of HSE06's gap, and each method has its own lowest charge there. The elements have r²SCAN's structures and magnetic orders in each method, but for weak moments and moves worth under 0.05 eV, and any change that r²SCAN found in a larger supercell is added in each. Unless it's noted otherwise, the r²SCAN and rev-vdW-DF2 values are VASP's, shifted by our DFT code's difference from it on single points in r²SCAN. The HSE06 value comes from the same code and supercells as its levels, with no dispersion forces. The rev-vdW-DF2 value comes from single points in VASP on r²SCAN's structures and spins, at each charge within 0.5 eV of the lowest in r²SCAN. HSE06's and rev-vdW-DF2's formation energies haven't been checked against measurements.", "r²SCAN+rVV10": {"program": "VASP, shifted towards our DFT code", "charge": 0, "energy_eV": 0.44}, "HSE06": {"program": "our DFT code", "charge": 0, "energy_eV": 0.4, "by_charge_with_fermi_level_at_valence_band_top_eV": {"+2": -0.2, "0": 0.4}}, "rev-vdW-DF2": {"program": "VASP, shifted towards our DFT code", "charge": 0, "energy_eV": 0.41}, "agreement": {"on_the_sign": "they agree", "spread_eV": 0.04, "spread_as_percent_of_the_mean_size": 10}}, "explaining_quantities": {"about": "These are for the first supercell, and the charges that came out stable, except those whose energy is only an estimate. Each functional relaxes from the last one's structure, and stops once it's predicted to gain under 8 meV more (16 in r²SCAN, after its first step), so distances may be a few hundredths of an Å off its own minimum, or still the last one's. One k-point can split bonds that should be equal, by as much as 6% for a soft centre in a narrow gap, and so a splitting of that size doesn't show a real distortion. A guest's move off its site may be false too. Orbitals are Kohn–Sham ones at the supercell's one k-point, which misses the band edges, and count from that functional's own valence-band top with no correction for the cell's charge, so they aren't transition levels. The nearest atoms needn't all be bonded.", "host_band_edges_on_r²SCAN+rVV10's_structure_with_the_mean_potentials_aligned": {"r²SCAN+rVV10": {"valence_band_top_eV": 0.0, "conduction_band_bottom_eV": 1.09}, "HSE06": {"valence_band_top_eV": -0.21, "conduction_band_bottom_eV": 1.21}}, "host_static_permittivity_in_r²SCAN_principal_values": [12.8, 101.4, 108.6], "r²SCAN+rVV10": {"moments_and_shares": "within VASP's atomic spheres", "nearest_atoms_of_the_replaced_atom_Å": {"Sb": [2.68, 2.69, 3.23]}, "by_charge": {"+2": {"nearest_atoms_Å": {"Se": [2.61], "Sb": [2.83, 3.07]}, "guest_off_its_site_Å": 0.71, "largest_move_of_a_host_atom_Å": 0.66, "the_cell's_moment_μB": 0, "highest_filled_orbital": {"eV": -0.04, "percent_on_the_guest": 1}, "lowest_empty_orbital": {"eV": 0.93, "percent_on_the_guest": 23}}, "0": {"no_atom_moved_in_this_functional": true, "nearest_atoms_Å": {"Sb": [2.87, 2.88, 3.27, 3.5, 3.5], "Se": [3.43]}, "guest_off_its_site_Å": 0.1, "largest_move_of_a_host_atom_Å": 0.13, "the_cell's_moment_μB": 0, "highest_filled_orbital": {"eV": -0.09, "percent_on_the_guest": 6}, "lowest_empty_orbital": {"eV": 1.33, "percent_on_the_guest": 0}}}}, "HSE06": {"moments_and_shares": "Hirshfeld's and Voronoi's, in our DFT code", "nearest_atoms_of_the_replaced_atom_Å": {"Sb": [2.66, 2.67, 3.27]}, "by_charge": {"+2": {"nearest_atoms_Å": {"Se": [2.57], "Sb": [2.82, 3.08]}, "guest_off_its_site_Å": 0.75, "largest_move_of_a_host_atom_Å": 0.73, "the_cell's_moment_μB": 0, "highest_filled_orbital": {"eV": -0.03, "percent_on_the_guest": 1}, "lowest_empty_orbital": {"eV": 1.48, "percent_on_the_guest": 20}}, "0": {"nearest_atoms_Å": {"Sb": [2.85, 2.85, 3.29, 3.51, 3.51], "Se": [3.43]}, "guest_off_its_site_Å": 0.11, "largest_move_of_a_host_atom_Å": 0.12, "the_cell's_moment_μB": 0, "highest_filled_orbital": {"eV": -0.11, "percent_on_the_guest": 8}, "lowest_empty_orbital": {"eV": 1.79, "percent_on_the_guest": 3}}}}, "DD-RSH-CAM": {"moments_and_shares": "Hirshfeld's and Voronoi's, in our DFT code", "nearest_atoms_of_the_replaced_atom_Å": {"Sb": [2.67, 2.67, 3.26]}, "by_charge": {"+2": {"nearest_atoms_Å": {"Se": [2.57], "Sb": [2.84, 3.07]}, "guest_off_its_site_Å": 0.76, "largest_move_of_a_host_atom_Å": 0.69, "the_cell's_moment_μB": 0, "highest_filled_orbital": {"eV": -0.04, "percent_on_the_guest": 1}, "lowest_empty_orbital": {"eV": 1.38, "percent_on_the_guest": 20}}, "0": {"nearest_atoms_Å": {"Sb": [2.86, 2.87, 3.28, 3.5, 3.5], "Se": [3.43]}, "guest_off_its_site_Å": 0.12, "largest_move_of_a_host_atom_Å": 0.12, "the_cell's_moment_μB": 0, "highest_filled_orbital": {"eV": -0.11, "percent_on_the_guest": 8}, "lowest_empty_orbital": {"eV": 1.7, "percent_on_the_guest": 1}}}}}, "structure": {"host": {"relaxed_in": "r²SCAN+rVV10", "relaxed_by": "our DFT code", "cell": {"a": 12.011, "b": 3.989, "c": 11.609}, "sites": [["Sb", "4c", 0.0304, 0.25, 0.171], ["Sb", "4c", 0.3552, 0.25, 0.9615], ["Se", "4c", 0.0531, 0.25, 0.6286], ["Se", "4c", 0.2104, 0.25, 0.3061], ["Se", "4c", 0.3721, 0.25, 0.5542]], "starting_structure": "a measured one from the Crystallography Open Database"}, "defect_in_r²SCAN+rVV10": {"supercell_vectors_Å": [[0.0, 0.0, -11.609], [0.0, -11.966, 0.0], [-12.011, 0.0, 0.0]], "the_16_nearest_atoms_from_the_guest_by_charge_Å": {"+2": [["Se", -0.79, -1.22, 2.17], ["Sb", 2.01, -1.94, 0.49], ["Sb", 1.6, 2.39, 1.07], ["Sb", -2.49, -1.69, -1.68], ["Se", -0.67, 2.44, 2.47], ["Se", -3.59, 0.35, 0.29], ["Se", -1.59, 0.32, -3.4], ["Sb", -2.45, 2.35, -1.63], ["Se", 0.37, -3.75, -0.48], ["Sb", 2.13, 0.44, -3.43], ["Se", 2.52, 0.38, 3.2], ["Se", 3.36, -1.63, -1.84], ["Sb", 0.11, 0.42, 4.21], ["Se", 0.34, 4.27, -0.45], ["Se", 3.25, 2.33, -1.78], ["Se", -3.52, -3.64, 0.34]], "0": [["Sb", 1.3, -2.07, 1.49], ["Sb", 1.3, 2.09, 1.48], ["Sb", 2.04, 0.07, -2.55], ["Se", -1.92, 0.02, -2.85], ["Sb", -2.68, -1.99, -1.04], ["Sb", -2.67, 2.0, -1.03], ["Se", -0.89, -1.98, 3.02], ["Se", -0.89, 2.04, 3.02], ["Se", -3.75, 0.03, 0.9], ["Se", 3.19, -1.93, -1.18], ["Se", 3.2, 2.08, -1.18], ["Se", 0.09, 4.01, 0.06], ["Se", 0.09, -4.01, 0.07], ["Se", 2.27, 0.03, 3.75], ["Sb", -0.1, 0.02, 4.83], ["Sb", 2.01, -3.92, -2.53]]}}}, "notes": {"on all the methods": ["Charges from +2 to −2 were calculated, in a supercell of 60 atoms whose images lie 11.6 Å apart. There, at one mean-value k-point, away from Γ, VASP relaxed 86 defect structures with PBEsol, and then, with r²SCAN+rVV10, the best at each charge that the defect held. A relaxation stops, often at its first step in the second functional, once it is predicted to gain under 4 meV more in the first or 8 meV in the second (16 after its first step), and that gain is counted. One that runs out of steps may have up to 50 meV left. The size correction (after Kumagai and Oba) uses a static permittivity of 13 to 109 by axis. Of the structures in PBEsol, 16 began from random distortions on the reported site, at charges of +2 and 0, and six of these came to no usable end. Where PBEsol left other forms near the best there, the lowest few were relaxed in r²SCAN+rVV10 too. Last, one in PBEsol began from the best structure of a nearby charge. That stage, with its finds carried to nearby charges, lowered the first supercell's own state by 0.11 eV at +2. Since the first supercell's size can decide between close structures, one more of them, at a charge of +2, was relaxed in r²SCAN+rVV10 in a larger one too. No clearly lower state came of that. Each of three sites of Se had its own search through the charges. The numbers here are for the site Se3, on which the defect costs least in r²SCAN+rVV10, to within 0.1 eV, in mid-gap.", "That near the valence-band top, and at so high a charge, (+2/0) may not lie in the gap at all, given the error of the correction for the cell's size.", "The levels on the other sites are only for information, and are from r²SCAN+rVV10's energies in the first supercell, counted from HSE06's valence-band top. On Se2 it costs 0.02 eV less in mid-gap, and has (+2/0) at 0.27 eV. On Se1 it costs 0.01 eV more in mid-gap, and has no level in the gap.", "An electron that might trap itself beside it wasn't sought.", "Only the nearest neighbours are listed, so longer bonds may be left out.", "An element's sites are numbered in the order in which the structure lists them.", "Every value leaves out spin–orbit coupling, which in r²SCAN+rVV10 narrows the host's gap by 0.09 eV (8%).", "The host was relaxed with its symmetry kept. On a coarser k-mesh that both codes took, VASP's gap with the supercell's PAW files differs from our DFT code's in HSE06 by −0.030 eV (−2.1%), and in DD-RSH-CAM by −0.054 eV (−4.0%). The conduction-band bottom is set by our DFT code's gap, so depths below it from VASP's cells would change by as much against VASP's own.", "DD-RSH-CAM's share of exact exchange comes from the electronic permittivity in r²SCAN, and wasn't made self-consistent. Fitted to the screening in the random-phase approximation on r²SCAN's bands, its inverse range is 1.19 Å⁻¹.", "The search can still miss a lower structure. In 91 settled defects of a random sample, twelve further random starting structures at each charge that they held lowered the least energy at some Fermi level by over 0.1 eV in 11, in r²SCAN's first supercell. The median of those falls was 0.4 eV (17% of the gap), and the largest 1.9 eV. Counting unstable charges too, 27 of 424 states fell by over 0.1 eV. This record's values include no such further random structures.", "At a charge of +2, the stage with random starts replaced the search's earlier state, for a gain of under 0.5 eV. That earlier state may not have gone on to any larger supercell or hybrid, where it could be the lower. ", "To scale any error here, 0.1 eV is 7.1% of this crystal's gap in HSE06. The tests and other runs of ours that the methods' notes cite mostly used earlier builds of the programs."], "on r²SCAN+rVV10": ["Aligned by the mean electrostatic potential, HSE06's valence-band top lies 0.21 eV below r²SCAN+rVV10's, and its conduction-band bottom 0.12 eV above r²SCAN+rVV10's, whose gap is 1.09 eV with the supercell's settings. Unless it is said below, a deep level stays put while those edges move, so its depth changes by that edge's shift.", "With r²SCAN+rVV10, VASP also relaxed the states that are stable or nearly so in a larger supercell, of 120 atoms whose images lie 16.7 Å apart, and corrected them likewise. That changed their energies by −0.07 eV at +2 and −0.01 eV at 0. In that cell they and the perfect crystal were last relaxed with four k-points in place of one, which by itself changed their energies by up to 0.01 eV. The results include those changes, while the structures are the first cell's. Any other charge takes the change of the nearest one that was repeated. Counting from the valence-band top, the first cell alone gave (+2/0) at 0.22 eV.", "The level (+2/0) takes more than one electron at once, and there the charge +1 lies at most 0.25 eV higher (which is what a free hole adds to the charge of 0), so the size of any negative U isn't known.", "At a charge of 0, it has 5 Sb at 2.87 to 3.50 Å and 1 Se at 3.43 Å, where Se had 5 Sb at 2.68 to 3.55 Å and 1 Se at 3.47 Å. At a charge of +2, it has 1 Se at 2.61 Å and 2 Sb at 2.83 to 3.07 Å, where Se had 3 Sb at 2.68 to 3.23 Å (of which 1 Sb is now 4.06 Å away), and lies 0.7 Å off the site.", "With the Fermi level less than 0.15 eV above the valence-band top its energy is below zero, so it would form until it had pushed the Fermi level back.", "The chemical potentials rest on energies at 0 K in r²SCAN+rVV10, by our DFT code, of the elements, the host and any competing phases, each relaxed within its symmetry and searched for lower magnetic states in small cells. Those phases were picked from lists of known and predicted crystals by earlier calculations and learned potentials' estimates, so one may have been missed. Unmeasured cells that seem to be only the host with a little of the guest weren't counted.", "The formation energy depends only on the difference between the two chemical potentials, and other pairs may give the same."], "on HSE06": ["Our DFT code then relaxed the perfect cell and two of the defect's structures in HSE06, on the same lattice but without dispersion forces. The perfect cell's atoms moved by up to 0.03 Å, which gained 0.14 eV, and the defect's structures were given the same moves beforehand. The valence-band top and the gap of 1.44 eV are HSE06's by our DFT code for the crystal's own cell, whose atoms were relaxed likewise, but on a k-mesh and with its symmetry kept. That widened the gap by 0.03 eV.", "At each structure's end our DFT code searched for a lower electronic state, with the net spin free. The atoms were held in that search, so it can miss a state that is lower only once they have moved. For the states that count it found none more than 0.03 eV lower.", "With r²SCAN+rVV10, VASP also relaxed the states that are stable or nearly so in a larger supercell, of 120 atoms whose images lie 16.7 Å apart, and corrected them likewise. That changed their energies by −0.07 eV at +2 and −0.01 eV at 0. In that cell they and the perfect crystal were last relaxed with four k-points in place of one, which by itself changed their energies by up to 0.01 eV. HSE06 wasn't run in that cell, and its energies at those charges are given the same changes. Any other charge takes the change of the nearest one that was repeated.", "As the Fermi level rises through the gap, the defect's charge goes from +2 to 0. (+2/0) lies 0.30 eV above the valence-band top and 1.14 eV below the conduction-band bottom. It takes more than one electron at once, and there the charge +1 lies at most 0.30 eV higher (which is what a free hole adds to the charge of 0), so the size of any negative U isn't known. No negative state was found to be stable in the gap.", "Counting from the valence-band top, the study from r²SCAN+rVV10's energies, in HSE06's gap of 1.41 eV on r²SCAN's structure, has (+2/0) at 0.25 eV.", "At a charge of 0, it has 3 Sb at 2.85 to 3.29 Å and 1 Se at 3.43 Å, where Se had 3 Sb at 2.66 to 3.28 Å and 1 Se at 3.49 Å. At a charge of +2, it has 1 Se at 2.57 Å and 2 Sb at 2.82 to 3.08 Å, where Se had 2 Sb at 2.66 Å, and lies 0.7 Å off the site, and one Sb atom has moved 0.7 Å off its site.", "The defect's own relaxation in HSE06 gained 0.06 eV at +2 and 0.00 eV at 0."], "on DD-RSH-CAM": ["Our DFT code then relaxed the perfect cell and two of the defect's structures in DD-RSH-CAM, on the same lattice but without dispersion forces. The perfect cell's atoms moved by up to 0.03 Å, which gained 0.07 eV, and the defect's structures were given the same moves beforehand. The valence-band top and the gap of 1.37 eV are DD-RSH-CAM's by our DFT code for the crystal's own cell, whose atoms were relaxed likewise, but on a k-mesh and with its symmetry kept. That widened the gap by 0.02 eV. DD-RSH-CAM's share of exact exchange falls from 100% at short range to 7% at long range, which is the inverse of the crystal's electronic permittivity, and is half way between at 0.4 Å.", "At each structure's end our DFT code searched for a lower electronic state, with the net spin free. The atoms were held in that search, so it can miss a state that is lower only once they have moved. For the states that count it found none more than 0.03 eV lower.", "With r²SCAN+rVV10, VASP also relaxed the states that are stable or nearly so in a larger supercell, of 120 atoms whose images lie 16.7 Å apart, and corrected them likewise. That changed their energies by −0.07 eV at +2 and −0.01 eV at 0. In that cell they and the perfect crystal were last relaxed with four k-points in place of one, which by itself changed their energies by up to 0.01 eV. DD-RSH-CAM wasn't run in that cell, and its energies at those charges are given the same changes. Any other charge takes the change of the nearest one that was repeated.", "As the Fermi level rises through the gap, the defect's charge goes from +2 to 0. (+2/0) lies 0.26 eV above the valence-band top and 1.11 eV below the conduction-band bottom. It takes more than one electron at once, and there the charge +1 lies at most 0.26 eV higher (which is what a free hole adds to the charge of 0), so the size of any negative U isn't known. No negative state was found to be stable in the gap.", "Counting from the valence-band top, the study from r²SCAN+rVV10's energies, in HSE06's gap of 1.4 eV, has (+2/0) at 0.25 eV. That puts (+2/0) 1.16 eV below HSE06's conduction-band bottom.", "At a charge of 0, it has 3 Sb at 2.86 to 3.28 Å and 1 Se at 3.43 Å, where Se had 3 Sb at 2.67 to 3.26 Å and 1 Se at 3.48 Å. At a charge of +2, it has 1 Se at 2.57 Å and 2 Sb at 2.84 to 3.07 Å, where Se had 2 Sb at 2.67 Å, and lies 0.8 Å off the site.", "The defect's own relaxation in DD-RSH-CAM gained 0.04 eV at +2 and 0.01 eV at 0."]}, "run_times": ["HSE06 single point, with a search for lower states, in our DFT code (60 atoms): 223 s on 8 vCPUs (AMD EPYC).", "HSE06 relaxation, with a search for lower states, in our DFT code, 3 runs (60 atoms): 258 to 959 s each on 8 vCPUs (AMD EPYC, Intel Xeon).", "HSE06 band edges of the host in our DFT code (20 atoms): 21 s on 16 vCPUs (AMD EPYC).", "HSE06 relaxation of the host's own cell in our DFT code (20 atoms): 90 s on 8 vCPUs (AMD EPYC).", "HSE06 band edges of the host in our DFT code (20 atoms): 42 s on 8 vCPUs (Intel Xeon).", "DD-RSH-CAM single point, with a search for lower states, in our DFT code (60 atoms): 271 s on 8 vCPUs (AMD EPYC).", "DD-RSH-CAM relaxation, with a search for lower states, in our DFT code, 3 runs (60 atoms): 269 to 995 s each on 8 vCPUs (AMD EPYC, Intel Xeon).", "DD-RSH-CAM band edges of the host in our DFT code (20 atoms): 33 s on 16 vCPUs (AMD EPYC).", "DD-RSH-CAM relaxation of the host's own cell in our DFT code (20 atoms): 147 s on 8 vCPUs (AMD EPYC).", "DD-RSH-CAM band edges of the host in our DFT code (20 atoms): 92 s on 8 vCPUs (AMD EPYC).", "HSE06 single point of a reference in our DFT code, 2 runs (3 atoms): 17 to 22 s each on 8 vCPUs (AMD EPYC).", "r²SCAN+rVV10 single point, with a search for lower states, in our DFT code, 3 runs (60 atoms): 104 to 206 s each on 8 vCPUs (Intel Xeon).", "r²SCAN+rVV10 single point of a reference in our DFT code, 2 runs (3 atoms): 3 to 18 s each on 8 vCPUs (AMD EPYC, Intel Xeon)."]}